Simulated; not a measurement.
{"title": "HF breaking the Si–O back bond of (*NH)(*O)₂SiF, on α-cristobalite SiO₂(101) with 4.9 single silanols per nm²", "sort": "cleavage of a back bond", "process": "chemical etching, by neutral molecules or atoms in a vacuum, with no ions, light or solvent", "equation": "(*NH)(*O)₂SiF + HF(g) → (*NH)(*O)SiF₂ + *OH", "notation": "A star marks an atom that is bound to the rest of the solid, a dot a dangling bond, and (g) one molecule or atom in the gas.", "surface": "α-cristobalite SiO₂(101) with 4.9 single silanols per nm². NH took the place of one of the O atoms that bind the reacting atom to the solid. On the reacting Si atom, F took the place of OH.", "molecules": ["HF, hydrogen fluoride"], "series": [{"series": "A molecule breaks one of a surface atom's bonds (the proton's relay: none; the surface: α-cristobalite SiO₂(101) with 4.9 single silanols per nm²; the site: 1; the bond: to *O (a back bond); the atom's end groups: F; the atom's bonds to the solid: 3; the atom's replaced neighbours: 1 NH)", "what_changes": "the etchant", "here": "HF"}, {"series": "A molecule breaks one of a surface atom's bonds (the etchant: HF; the surface: α-cristobalite SiO₂(101) with 4.9 single silanols per nm²; the site: 1; the bond: to *O (a back bond); the atom's end groups: F; the atom's bonds to the solid: 3; the atom's replaced neighbours: 1 NH)", "what_changes": "the proton's relay", "here": "none"}, {"series": "A molecule breaks one of a surface atom's bonds (the etchant: HF; the proton's relay: none; the surface: α-cristobalite SiO₂(101) with 4.9 single silanols per nm²; the site: 1; the atom's end groups: F; the atom's bonds to the solid: 3; the atom's replaced neighbours: 1 NH; the kind of bond: one to the solid)", "what_changes": "the bond", "here": "to *O (a back bond)"}, {"series": "A molecule breaks one of a surface atom's bonds (the etchant: HF; the proton's relay: none; the surface: α-cristobalite SiO₂(101) with 4.9 single silanols per nm²; the site: 1; the atom's end groups: F; the atom's bonds to the solid: 3; the kind of bond: one to the solid)", "what_changes": "the atom's replaced neighbours, and where an atom has unlike bonds the one that breaks", "here": "1 NH, bond to *O (a back bond)"}], "method": {"slab": "The slab was cut from the bulk crystal, with two sheets of tetrahedra. Its lowest layers are held at the bulk's places, and their cut bonds are capped with H. Its top was annealed with the learned potential PET-MAD-S 1.6, and r²SCAN+rVV10 then chose among several forms. For this record DFT relaxed all but the 40 held atoms of the slab's 112 (Si₃₂NH₁₆O₆₂F), in a periodic cell of 12.86 by 12.86 Å at 99° (1.63 nm²) that is 22.5 Å high. The cell's sides and the held atoms' places were set beforehand, with our DFT code, another plane-wave PAW code.", "dft": "Plane-wave PAW DFT in VASP 6.6.1, with a cutoff of 500 eV, the Γ point alone, Gaussian smearing of 0.01 eV and a dipole correction. Each gas is one molecule in a box, at the same cutoff. The PAW datasets are VASP's F_GW_new, H_GW, N_GW_new, O_GW_new and Si, whose projectors are applied in real space on slabs. Structures were converged on r²SCAN+rVV10's own forces, to 0.03 eV/Å unless a doubt says otherwise, by our optimiser, in which a learned potential only chooses the next point. Each energy is then a single point from a fresh start, with its total moment held at a whole number. Where a closed shell on a slab had orbitals that polarise easily, or a narrow gap, a start with opposed moments was tried too, and a triplet if that won, if the gap was narrow or, in r²SCAN+rVV10, if one atom had filled and empty levels close together. A molecule with a small gap was tried at other total moments. Other methods began from r²SCAN+rVV10's moments, and on a slab kept an open shell's total. The lowest state is given, and that search can miss a lower one. The values in HSE06-D3(BJ), rev-vdW-DF2 and RPBE are such single points on r²SCAN+rVV10's structures, and not those methods' own minima or saddles. RPBE has no dispersion term, so can put a state that dispersion binds, as it does a large adsorbed molecule, far too high. Short launches in RPBE start each run, seed its spins, and print the charges of r²SCAN+rVV10's orbitals, which they then hold still. Their energies and forces, of which VASP can warn, aren't used. HSE06's exact exchange is on VASP's coarser grid (PRECFOCK = Fast), which by an estimate puts about 1% of such cases off by 0.02 to 0.05 eV, or over 10% of a small value.", "search": "Paths were searched with the potential PET-MAD (PET-MAD-S 1.6, learned from r²SCAN without spin), with D3(BJ) added. From 2 choices of reacting atoms it relaxed 158 poses with the bonds half made, tried to climb from 8 of them to saddles, and drove the bonds from 16 other starts, and found 16 paths, repeats included. 4 of the lowest paths were then tried in DFT. The record gives one that runs downhill from the gas if there is one, and otherwise the lowest, preferring those without side reactions. Each saddle has a negative curvature in DFT, and was followed down on both sides. A lower path, or another reaction altogether, may exist. Any barrier between the gas and the path's start wasn't searched for in DFT. Beside those counts, a second search from 24 new starts, with another learned potential, offered DFT two further paths. The path that is given came from it. The lowest product was also sought by a second search, from new starts.", "clusters": "A value “on a cluster” is the slab's in HSE06-D3(BJ), plus the named method's less HSE06-D3(BJ)'s on H7F2NO2Si2, which is cut from each structure around the reacting atoms, with H on its 5 cut bonds. A gas is its own cluster. Those runs are PySCF's, all-electron and scalar-relativistic (X2C), with density fitting and no counterpoise correction. The functionals are in x2c-TZVPPall with added diffuse functions, and the VV10 and rVV10 terms are evaluated on densities that were converged without them. CCSD(T) is on restricted Hartree–Fock orbitals in x2c-TZVPPall, with a frozen core, and without the empty natural orbitals that MP2 and HSE06 hardly fill. MP2 adds those orbitals and the step to x2c-QZVPPall with diffuse functions, without extrapolating. Whatever the cluster leaves out, such as most of a molecule's binding by dispersion, stays the hybrid's. As a test of the cut, the change from r²SCAN+rVV10 to HSE06-D3(BJ) in the barrier differs by 0.03 eV between cluster and slab, or 2% of that value. In six steps of deposition, ωB97M-V's values on a cluster lay a mean 0.07 eV (6%) from its values on the whole slab in our DFT code, mostly binding more, and 0.19 eV (25%) for one adsorption.", "zero_point_terms": "They are harmonic, from the vibrations of 9 atoms at and around the reacting bonds, with all the others held. DFT's are from central differences of 0.03 Å, which soften the turning of an X–H, so that a free H₂'s or HF's reads up to about 200i cm⁻¹. "}, "known_errors": ["Where 17 saddles from the same search were set against experiments, mostly for small molecules on silicon and metals, r²SCAN+rVV10's energy from the gas was off by 0.38 eV on average (70% of their mean size), and too low in 16. Against seven measured activation energies of eliminations from silanes, halodisilanes and germanes in the gas, r²SCAN+rVV10 with zero-point terms was off by 0.18 eV on average (8%), and missed our mark on the changes between like reactions (0.28 eV off, or about 100% of their mean size). On those molecules ωB97M-V (7%) and CCSD(T) (5%) met our marks. The highest step of one atom's removal didn't predict the measured activation energies of eight whole etches of Si and SiO₂, and missed our mark. Three of those, all by halogens or their atoms, had a stage for which no path to a stable product was found, and the other five were off by 0.8 eV on average (about 80%). These checks, and any counts of repeated searches, are from calculations in our DFT code, another code. The quickest 26 of 28 steps that were searched afresh in both codes had the same sort of outcome, though in one a search found only a part of the path. Their r²SCAN+rVV10 barriers and other energies differed by a mean 0.018 eV (under 2%), and by at most 0.05 eV but for two reaction energies (0.13 and 0.28 eV), whose searches probably found different products. The other 2 weren't compared.", "In a random 44 steps with a whole barrier, a harder search from another seed moved that by a mean 0.04 eV (3%), and lowered no highest saddle by over 0.05 eV, but in two it found only a barrier 0.3 or 0.5 eV (5 or 48%) higher. Of eight with a partial or stray path, it lowered one by 1.05 eV (75% of those barriers' mean). Of 11 with no barrier, it gave a saddle in one. ", "Energies are electronic ones, extrapolated to no smearing, with no zero-point, thermal or entropy terms and no spin–orbit coupling. They hold for this slab and coverage, and the slab's size wasn't varied for this case."], "reacting_bonds": {"mechanism_searched": "The reacting Si atom gains F, and the O atom from which it parts gains H.", "site_and_mechanism": "directly", "bonds_to_form": ["Si81–F113", "O78–H114"], "bonds_to_break": ["F113–H114", "Si81–O78"]}, "outcome": "Two saddles were found on the path.", "values": [{"quantity": "barrier", "definition": "The energy of saddle 1 less that of the adsorbed complex. It's the path's largest rise from a minimum to a later saddle. The path itself starts 0.09 eV above the latter, and no barrier between those two was calculated.", "eV": {"r²SCAN+rVV10": 1.5, "CCSD(T) on a cluster": 1.68, "HSE06-D3(BJ)": 1.57, "rev-vdW-DF2": 1.45, "RPBE": 1.54, "ωB97M-V on a cluster": 1.57}, "agreement": "The slab's 3 methods with dispersion span 0.12 eV, or 8% of r²SCAN+rVV10's value.", "zero_point_term_to_add_eV": {"r²SCAN+rVV10": -0.05}}, {"quantity": "saddle's energy from the gas", "definition": "The energy of saddle 1 less that of the reactants apart. It's negative where the saddle lies below the gas's level.", "eV": {"r²SCAN+rVV10": 0.8, "CCSD(T) on a cluster": 1.06, "HSE06-D3(BJ)": 0.94, "rev-vdW-DF2": 0.82, "RPBE": 1.18, "ωB97M-V on a cluster": 0.94}, "agreement": "The slab's 3 methods with dispersion agree on the sign, and span 0.14 eV, or 17% of r²SCAN+rVV10's value. RPBE, without dispersion, has the same sign as r²SCAN+rVV10.", "zero_point_term_to_add_eV": {"r²SCAN+rVV10": 0.03}}, {"quantity": "reverse barrier", "definition": "The energy of saddle 1 less that of the path's end. It's the largest such rise on the way back from the path's end.", "eV": {"r²SCAN+rVV10": 0.48, "CCSD(T) on a cluster": 0.62, "HSE06-D3(BJ)": 0.51, "rev-vdW-DF2": 0.38, "RPBE": 0.56, "ωB97M-V on a cluster": 0.54}, "agreement": "The slab's 3 methods with dispersion span 0.13 eV, or 27% of r²SCAN+rVV10's value.", "zero_point_term_to_add_eV": {"r²SCAN+rVV10": -0.07}}, {"quantity": "adsorption energy", "definition": "The energy of the adsorbed complex less that of the reactants apart. It's negative where the gas binds, before it reacts. Only places near the reacting sites were searched.", "eV": {"r²SCAN+rVV10": -0.69, "CCSD(T) on a cluster": -0.62, "HSE06-D3(BJ)": -0.63, "rev-vdW-DF2": -0.63, "RPBE": -0.37, "ωB97M-V on a cluster": -0.63}, "agreement": "The slab's 3 methods with dispersion agree on the sign, and span 0.06 eV, or 9% of r²SCAN+rVV10's value. RPBE, without dispersion, has the same sign as r²SCAN+rVV10.", "zero_point_term_to_add_eV": {"r²SCAN+rVV10": 0.08}}, {"quantity": "reaction energy", "definition": "The energy of the path's end less that of the reactants apart. It's negative where the step releases energy. The product is the minimum in which this path ends, and may not be the lowest.", "eV": {"r²SCAN+rVV10": 0.32, "CCSD(T) on a cluster": 0.44, "HSE06-D3(BJ)": 0.43, "rev-vdW-DF2": 0.44, "RPBE": 0.62, "ωB97M-V on a cluster": 0.4}, "agreement": "The slab's 3 methods with dispersion agree on the sign, and span 0.12 eV, or 38% of r²SCAN+rVV10's value. RPBE, without dispersion, has the same sign as r²SCAN+rVV10.", "zero_point_term_to_add_eV": {"r²SCAN+rVV10": 0.1}}, {"quantity": "reaction energy to the lowest product found", "definition": "The same equation's energy, to the lowest product of a separate search over sites and conformers, which a learned potential proposed and DFT relaxed. No path to that product was calculated. This case's series take this value. Its route or site: directly. In it O57 is bonded to H114 and Si53; Si81 is bonded to F112, F113, O78 and N85; F113 is bonded to Si81; H114 is bonded to O57.", "eV": {"r²SCAN+rVV10": -0.42, "HSE06-D3(BJ)": -0.28, "rev-vdW-DF2": -0.33, "RPBE": -0.04}, "agreement": "The slab's 3 methods with dispersion agree on the sign, and span 0.14 eV, or 33% of r²SCAN+rVV10's value. RPBE, without dispersion, has the same sign as r²SCAN+rVV10."}], "rate_constants": {"about": "log₁₀ of rates in s⁻¹ over one saddle at one site, by harmonic transition-state theory. Each takes its method's energies, and r²SCAN+rVV10's quantum vibrations of the atoms that the zero-point terms cover, with those under 50 cm⁻¹ raised to that. The spread is that of the methods with dispersion. It isn't the whole error, since tunnelling, other paths, anharmonic motion and the other atoms' entropy are left out. None is given where a barrier is too low for the theory, or from a molecule that the method binds by under 3kT. They haven't been checked against measurements, and aren't rates of growth or etching.", "tables": [{"of": "From the gas over saddle 1. It's for a free site and an ideal gas at 1 Torr, and holds while adsorbed molecules mostly desorb again. None is given where they would mostly fill the site.", "rates": [{"celsius": 25, "log10_per_second": {"r²SCAN+rVV10": null, "CCSD(T) on a cluster": -15.8, "HSE06-D3(BJ)": -13.7, "rev-vdW-DF2": -11.6, "RPBE": -17.6, "ωB97M-V on a cluster": -13.7}}, {"celsius": 250, "log10_per_second": {"r²SCAN+rVV10": -5.6, "CCSD(T) on a cluster": -8.1, "HSE06-D3(BJ)": -6.9, "rev-vdW-DF2": -5.7, "RPBE": -9.2, "ωB97M-V on a cluster": -6.9}, "spread_in_decades": 2.5}, {"celsius": 600, "log10_per_second": {"r²SCAN+rVV10": -2.4, "CCSD(T) on a cluster": -3.9, "HSE06-D3(BJ)": -3.2, "rev-vdW-DF2": -2.5, "RPBE": -4.6, "ωB97M-V on a cluster": -3.2}, "spread_in_decades": 1.5}]}, {"of": "From the adsorbed complex over saddle 1. The molecule can desorb instead, so this doesn't rank gases by how readily they react.", "rates": [{"celsius": 25, "log10_per_second": {"r²SCAN+rVV10": -12.3, "CCSD(T) on a cluster": -15.5, "HSE06-D3(BJ)": -13.6, "rev-vdW-DF2": -11.6, "RPBE": -13.1, "ωB97M-V on a cluster": -13.6}, "spread_in_decades": 3.9}, {"celsius": 250, "log10_per_second": {"r²SCAN+rVV10": -1.9, "CCSD(T) on a cluster": -3.7, "HSE06-D3(BJ)": -2.6, "rev-vdW-DF2": -1.5, "RPBE": -2.3, "ωB97M-V on a cluster": -2.6}, "spread_in_decades": 2.2}, {"celsius": 600, "log10_per_second": {"r²SCAN+rVV10": 3.7, "CCSD(T) on a cluster": 2.6, "HSE06-D3(BJ)": 3.2, "rev-vdW-DF2": 3.9, "RPBE": 3.4, "ωB97M-V on a cluster": 3.2}, "spread_in_decades": 1.3}]}, {"of": "Backwards from the path's end over saddle 1.", "rates": [{"celsius": 25, "log10_per_second": {"r²SCAN+rVV10": 5.4, "CCSD(T) on a cluster": 3.0, "HSE06-D3(BJ)": 4.9, "rev-vdW-DF2": 7.0, "RPBE": 4.1, "ωB97M-V on a cluster": 4.3}, "spread_in_decades": 4.0}, {"celsius": 250, "log10_per_second": {"r²SCAN+rVV10": 8.3, "CCSD(T) on a cluster": 6.9, "HSE06-D3(BJ)": 8.0, "rev-vdW-DF2": 9.2, "RPBE": 7.6, "ωB97M-V on a cluster": 7.7}, "spread_in_decades": 2.3}, {"celsius": 600, "log10_per_second": {"r²SCAN+rVV10": 9.8, "CCSD(T) on a cluster": 9.0, "HSE06-D3(BJ)": 9.7, "rev-vdW-DF2": 10.4, "RPBE": 9.4, "ωB97M-V on a cluster": 9.5}, "spread_in_decades": 1.4}]}]}, "notes": ["Where two minima follow each other on the path, the saddle between them wasn't located. They can differ in conformation or in bonding."], "states": {"about": "All of these are r²SCAN+rVV10's, unless a key names another method. An atom's number is its place in the cell, and a bonded neighbour is any atom within about 1.3 times the sum of the covalent radii, which at a saddle can be a mere contact. Energies count from the surface before the step, with any arriving gas far away. An imaginary wavenumber is from DFT's curvature along a direction that the optimiser's model gave, so its size is roughly a lower limit. Stiff vibrations are the harmonic ones above 1300 cm⁻¹, of the atoms around the reacting bonds alone. A slab's gap and edges are those of the whole thin slab at its k-points, surface states and underside included, so they aren't the material's own. Where a molecule has no bound empty level, its LUMO is a state of its box. The dipole is the whole cell's, and is positive where its positive end is on top. Bader's charges are from VASP's smooth valence density, in basins that critic2 found, and in tests lay up to 0.23 e from those of our DFT code (about 6% of Si's, and 10% of H's). ", "in_order": [{"state": "the surface before the step", "is": "a minimum", "lengths_Å": {"Si81–O78": 1.62}, "stiff_vibrations_per_cm": [3529], "bonded_neighbours_Å": {"O78": "Si81 1.62, Si54 1.62", "Si81": "F112 1.59, O78 1.62, O57 1.62, N85 1.69"}, "bader_charges_e": {"O78": -1.63, "Si81": 3.23}, "gap_eV": {"r²SCAN+rVV10": 5.99, "HSE06-D3(BJ)": 6.92}, "band_edges_from_the_vacuum_eV": {"r²SCAN+rVV10": {"highest_filled": -7.45, "lowest_empty": -1.46}, "HSE06-D3(BJ)": {"highest_filled": -8.23, "lowest_empty": -1.31}}, "dipole_e_Å": 0.03, "angles_deg": {"Si81–O78–Si54": 139}}, {"state": "the arriving gas", "is": "a molecule of HF", "lengths_Å": {"F113–H114": 0.92}, "stiff_vibrations_per_cm": [4055], "bonded_neighbours_Å": {"F113": "H114 0.92", "H114": "F113 0.92"}, "bader_charges_e": {"F113": -0.77, "H114": 0.77}, "homo_lumo_gap_eV": {"r²SCAN+rVV10": 9.72, "HSE06-D3(BJ)": 10.73}}, {"state": "the adsorbed complex", "is": "a minimum off the path, the lowest that was found with the gas whole, which may lie at another site", "energy_eV": -0.69, "lengths_Å": {"F113–H114": 0.95, "H114–O97": 1.66, "F113–H102": 1.85}, "stiff_vibrations_per_cm": [3378, 3529], "bonded_neighbours_Å": {"O97": "H101 0.97, Si73 1.65", "H102": "O98 0.97", "F113": "H114 0.95", "H114": "F113 0.95"}, "bader_charges_e": {"O97": -1.48, "H102": 0.7, "F113": -0.79, "H114": 0.76, "sum over the atoms from the gas": -0.03}, "gap_eV": {"r²SCAN+rVV10": 5.99, "HSE06-D3(BJ)": 6.95}, "dipole_e_Å": -0.15}, {"state": "the path's start", "is": "a minimum", "energy_eV": -0.6, "lengths_Å": {"Si81–F113": 3.73, "O78–H114": 2.98, "F113–H114": 0.96, "Si81–O78": 1.61}}, {"state": "saddle 1", "is": "a saddle", "energy_eV": 0.8, "lengths_Å": {"Si81–F113": 1.94, "O78–H114": 1.1, "F113–H114": 1.29, "Si81–O78": 1.75}, "angles_deg": {"H114–F113–Si81": 73, "O78–Si81–F113": 71, "F113–H114–O78": 130, "Si81–O78–H114": 85}, "imaginary_wavenumber_per_cm": 476, "stiff_vibrations_per_cm": [2203, 3519], "bonded_neighbours_Å": {"O78": "H114 1.10, Si54 1.67, Si81 1.75", "Si81": "F112 1.61, F113 1.94, O57 1.66, O78 1.75, N85 1.69", "F113": "Si81 1.94", "H114": "O78 1.10"}, "bader_charges_e": {"O78": -1.57, "Si81": 3.23, "F113": -0.81, "H114": 0.7, "sum over the atoms from the gas": -0.11}, "gap_eV": {"r²SCAN+rVV10": 5.92, "HSE06-D3(BJ)": 6.81}, "dipole_e_Å": 0.01}, {"state": "intermediate 1", "is": "a minimum", "energy_eV": 0.56, "lengths_Å": {"Si81–F113": 1.68, "O78–H114": 0.98, "F113–H114": 1.85, "Si81–O78": 1.87}}, {"state": "intermediate 2", "is": "a minimum", "energy_eV": 0.55, "lengths_Å": {"Si81–F113": 1.68, "O78–H114": 0.98, "F113–H114": 1.87, "Si81–O78": 1.87}}, {"state": "saddle 2", "is": "a saddle", "energy_eV": 0.59, "lengths_Å": {"Si81–F113": 1.64, "O78–H114": 0.97, "F113–H114": 1.87, "Si81–O78": 2.06}, "angles_deg": {"H114–F113–Si81": 85, "O78–Si81–F113": 75, "F113–H114–O78": 102, "Si81–O78–H114": 97}, "stiff_vibrations_per_cm": [3511, 3601], "bonded_neighbours_Å": {"O78": "H114 0.97, Si54 1.66, Si81 2.06", "Si81": "F112 1.64, F113 1.64, O57 1.66, O78 2.06, N85 1.70", "F113": "Si81 1.64", "H114": "O78 0.97"}, "bader_charges_e": {"O78": -1.5, "Si81": 3.23, "F113": -0.85, "H114": 0.69, "sum over the atoms from the gas": -0.16}, "gap_eV": {"r²SCAN+rVV10": 5.78, "HSE06-D3(BJ)": 6.62}, "dipole_e_Å": 0.21}, {"state": "the path's end", "is": "a minimum", "energy_eV": 0.32, "lengths_Å": {"Si81–F113": 1.6, "O78–H114": 0.96, "F113–H114": 1.92, "Si81–O78": 2.85}, "stiff_vibrations_per_cm": [3493, 3792], "bonded_neighbours_Å": {"O78": "H114 0.96, Si54 1.62", "Si81": "F112 1.59, F113 1.60, O57 1.62, N85 1.68", "F113": "Si81 1.60", "H114": "O78 0.96"}, "bader_charges_e": {"O78": -1.48, "Si81": 3.23, "F113": -0.85, "H114": 0.68, "sum over the atoms from the gas": -0.17}, "gap_eV": {"r²SCAN+rVV10": 5.9, "HSE06-D3(BJ)": 6.78}, "dipole_e_Å": 0.29}]}, "structures": {"about": "Positions in Å of the reacting groups and the atoms that hold them, with the vacuum along +z. The minima and saddles are r²SCAN+rVV10's. The slab is periodic in its plane, so two bonded atoms may be printed a cell apart.", "the path's start": "Si54 4.62 0.42 11.33; O57 7.33 -1.54 11.61; O78 5.82 0.42 12.41; Si81 7.16 -0.41 12.75; N85 8.51 0.59 12.96; F112 6.92 -1.17 14.12; F113 4.46 0.27 15.22; H114 4.12 -0.45 14.69", "saddle 1": "Si54 4.52 0.35 11.27; O57 7.43 -1.36 11.60; O78 5.67 0.22 12.46; Si81 7.19 -0.48 12.98; N85 8.46 0.63 13.01; F112 7.11 -1.73 13.99; F113 6.41 0.49 14.47; H114 5.60 0.60 13.48", "saddle 2": "Si54 4.60 0.37 11.26; O57 7.38 -1.46 11.77; O78 5.76 0.35 12.45; Si81 7.40 -0.64 13.22; N85 8.55 0.60 13.06; F112 7.87 -1.95 14.09; F113 6.55 -0.14 14.54; H114 5.39 0.64 13.30", "the path's end": "Si54 4.67 0.49 11.31; O57 7.56 -1.69 12.02; O78 5.92 0.87 12.27; Si81 7.87 -0.88 13.39; N85 8.71 0.55 13.12; F112 8.62 -1.80 14.44; F113 6.52 -0.67 14.22; H114 5.77 0.79 13.22"}, "run_times": ["relaxations with the learned potential PET-MAD and D3(BJ) (112 atoms): 58 s on 8 vCPUs (Intel Xeon).", "search for the lowest product with the learned potential PET-MAD and D3(BJ) (114 atoms): 576 s on 16 vCPUs (AMD EPYC).", "search for the step's paths with the learned potential PET-MAD and D3(BJ) (114 atoms): 3,352 s on 16 vCPUs (AMD EPYC).", "starts for a second search with the learned potential PET-MAD and D3(BJ) (114 atoms): 295 s on 8 vCPUs (Intel Xeon).", "searches for saddles and their ends with a learned potential, and not DFT (114 atoms): 44 s on one shared H100.", "single points on a second search's paths with the learned potential PET-MAD and D3(BJ) (114 atoms): 168 s on 4 vCPUs (AMD EPYC).", "first guesses at the step's saddles with the learned potential PET-MAD and D3(BJ) (114 atoms): 561 s on 16 vCPUs (AMD EPYC).", "relaxations with a learned potential, and not DFT (114 atoms): 61 s on one shared H100.", "checks of the proposed structures with the learned potential PET-MAD and D3(BJ) (114 atoms): 24 s on 8 vCPUs (Intel Xeon).", "single points of a molecule or a capped cluster in HSE06-D3(BJ), ωB97M-V, r²SCAN+rVV10, in a triple-zeta basis, in PySCF, 6 runs (2 to 14 atoms): 10 to 92 s each on 8 vCPUs (AMD EPYC, Intel Xeon).", "CCSD(T) of a molecule or a capped cluster in a triple-zeta basis, with MP2 in a quadruple-zeta one, in PySCF, 2 runs (2 to 12 atoms): 10 to 109 s each on 8 vCPUs (AMD EPYC, Intel Xeon).", "CCSD(T) of a molecule or a capped cluster in a triple-zeta basis, with MP2 in a quadruple-zeta one, in PySCF, 4 runs (14 atoms): 188 to 287 s each on 16 vCPUs (AMD EPYC, Intel Xeon)."]}